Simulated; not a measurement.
{"formula": "In2GaVO6", "space_group": "R3", "property": "refractive index and optical absorption", "method": {"name": "r²SCAN+U by independent particles, moved to HSE06's gap, without excitons, local fields, phonons or spin–orbit coupling", "program": "dft", "known_error": "We have no test on magnets, and in our tests on 54 other crystals with direct gaps over 1.2 eV, it missed the refractive index measured below the gap by 3% on average."}, "notes": ["In a magnet one shift for all transitions is crude, and those within an ion's own shell, which colour many such crystals, are missing.", "Spin–orbit coupling, which is left out, may change the gap and this spectrum.", "HSE06 can hold up moments and open a false gap in a compound that is really a metal, as many with one d electron or a mixed valence are.", "The onsets share the error of HSE06's gap. In our tests on seven magnetic oxides of Ti or V, HSE06's gap was 0.9 to 2.2 eV wider than the measured one.", "The remaining notes are on the crystal's structure and ground state.", "In our tests on oxides, the gap in r²SCAN with a U missed measured ones by 0.5 eV on average, and was about as often too wide as too narrow.", "r²SCAN+U can choose the wrong magnetic order, or give one to a crystal that really has none."], "caution": "Some of these results are doubtful; see the notes after them.", "structure": {"cell": {"a": 5.274, "c": 13.899}, "sites": [["In", "3a", 0, 0, 0], ["In", "3a", 0, 0, 0.4988], ["Ga", "3a", 0, 0, 0.2159], ["V", "3a", 0, 0, 0.7142], ["O", "9b", 0.0523, 0.7046, 0.2823], ["O", "9b", 0.0551, 0.3538, 0.7838]], "relaxed_in": "r²SCAN+U (U = 1 eV on V)", "starting_structure": "a calculated one from the Alexandria database"}, "values": {"refractive_index_at_long_wavelengths": 2.05, "electronic_permittivity": 4.19, "refractive_index_at_589_nm": 2.1, "refractive_index_at_589_nm_by_polarisation": {"across c": 2.12, "along c": 2.05}, "birefringence_at_long_wavelengths": 0.067, "birefringence_at_589_nm": 0.077, "abbe_number": null, "onset_of_direct_absorption_at_1_per_μm_eV": 2.92, "onset_above_band_gap_eV": 0.65, "onset_of_direct_absorption_at_10_per_μm_eV": 4.78, "direct_absorption_at_589_nm_per_μm": 0, "efficiency_of_an_ideal_solar_cell_0.5_μm_thick_by_direct_absorption_percent": 3.7}, "ground_state": {"method": "r²SCAN+U", "program": "dft", "energy_above_hull_meV_per_atom": 51, "magnetic_order": "antiferromagnetic"}, "notes_on_the_results": {"notes": ["Every transition is moved up by 1.13 eV, which makes the least direct gap 2.43 eV, as in HSE06. The band gap in HSE06 is 2.27 eV, and without phonons nothing is absorbed between the two.", "The transition across r²SCAN+U's least direct gap is forbidden or nearly so: its Kane energy 2|p|²/m is under 0.01 eV. The first transition at that point whose mean Kane energy is 1 eV or more lies 2.13 eV higher.", "Direct absorption that is under 1 per μm, but can still matter in a thick piece, begins at the least direct gap of 2.43 eV.", "Some polarisation reaches 1 per μm at 2.88 eV, and at 2.98 eV all of them do, a spread of 0.10 eV. By axis, it is first reached at 2.91 eV across c and 2.97 eV along c.", "Up to 9 eV, the mean ε₂, smoothed by 0.1 eV, has peaks of 0.19 at 3.0 eV, 2.4 at 5.2 eV and 5.2 at 7.7 eV.", "The mean index rises by 0.0465 from 656 to 486 nm, for an Abbe number of 23.7, which doesn't count, since the crystal absorbs at or near those wavelengths.", "Sunlight (AM1.5G) offers 9.4 mA/cm² above the band gap of 2.27 eV, of which a film 500 nm thick on a mirror, with no reflection at its front, absorbs 2.1 by direct transitions. With only the radiative loss of a perfect absorber with that gap, a film's efficiency would be 3.7%.", "The order of its spins splits polarisations that the given structure makes alike, so the spread of the onsets is unsure, and the birefringence may owe something to that order."]}, "run_times": {"this_property": ["HSE06 single point (20 atoms, 32 k-points, spin-polarised): 76 s on 16 vCPUs (AMD EPYC).", "r²SCAN+U single point with independent-particle optics (20 atoms, 256 k-points, 151 bands, k·p interpolation between the k-points, spin-polarised): 3.0 min on 16 vCPUs (AMD EPYC).", "r²SCAN+U single point with independent-particle optics (20 atoms, 256 k-points, 1 k-point for the optics, 35 empty bands, spin-polarised): 2.8 min on 16 vCPUs (AMD EPYC).", "Together these used 1.9 vCPU-hours."]}}